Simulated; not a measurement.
{"formula": "La3CuSiS7", "space_group": "P6_3", "property": "dielectric response", "method": {"name": "r²SCAN perturbation theory, at 0 K", "program": "dft"}, "notes": ["Our six compounds of Cu had electronic permittivities 15 to 38% too high.", "The indices and the reflectance, at normal incidence, hold well below the gap and above the vibrations, and the polarisability is by Clausius and Mossotti's relation. A single permittivity is a mean over directions, and the single index and the reflectance follow from the mean electronic permittivity. The principal indices are listed lowest first, and the birefringence is their spread.", "Tensors have x along a and y in the plane of a and b, and a Born tensor is that of the atom at its site's listed position, with a row for each direction of the field. An element's sites are numbered in the structure's order.", "The listed frequencies are harmonic, at Γ and transverse, with each degenerate set given once. Stability away from Γ wasn't calculated.", "The static permittivity is for a cell that keeps its shape, so it leaves out any part from a piezoelectric strain.", "The remaining notes are on the crystal's structure and ground state.", "r²SCAN puts Cu's and Ag's filled d levels too high, so such a compound's gap is typically 0.6 to 1.1 eV too narrow, and can close."], "caution": "Some of these results are doubtful; see the notes after them.", "values": {"static_permittivity": 14.7, "electronic_permittivity": 6.49, "ionic_permittivity": 8.18, "refractive_index": 2.55, "principal_refractive_indices": [2.511, 2.567, 2.567], "birefringence": 0.056, "reflectance_below_the_gap": 0.19, "electronic_polarisability_Å3_per_formula_unit": 42.0, "static_permittivity_tensor": [[14.1, 0, 0], [0, 14.1, 0], [0, 0, 15.8]], "electronic_permittivity_tensor": [[6.59, 0, 0], [0, 6.59, 0], [0, 0, 6.31]], "born_charges_e": [{"site": "La", "mean": 4.18, "tensor": [[3.48, -0.25, 0.36], [-0.17, 5.16, 0.57], [0.25, 0.14, 3.89]]}, {"site": "Cu", "mean": 0.26, "tensor": [[0.16, 0, 0], [0, 0.16, 0], [0, 0, 0.48]]}, {"site": "Si", "mean": 2.93, "tensor": [[2.71, 0.24, 0], [-0.24, 2.71, 0], [0, 0, 3.36]]}, {"site": "S1", "mean": -2.16, "tensor": [[-1.87, -0.02, 0], [0.02, -1.87, 0], [0, 0, -2.75]]}, {"site": "S2", "mean": -2.31, "tensor": [[-2.82, -0.22, 0.05], [-0.3, -1.55, -0.08], [-0.03, -0.09, -2.55]]}, {"site": "S3", "mean": -2.21, "tensor": [[-2.68, 0.16, -0.02], [0.31, -2.26, -0.31], [0.09, -0.2, -1.7]]}], "infrared_active_frequencies_cm-1": [54, 73, 77, 108, 126, 132, 138, 160, 167, 174, 180, 205, 220, 232, 251, 278, 291, 298, 311, 395, 493, 541], "permittivity_that_each_adds": [0.35, 0.39, 0.05, 0.24, 0.07, 0.38, 2.55, 0.27, 0.09, 1.51, 0.07, 0.02, 0.13, 0.01, 1.54, 0.08, 0.01, 0.03, 0.0, 0.0, 0.27, 0.13], "other_optical_frequencies_cm-1": [83, 87, 90, 90, 99, 112, 117, 133, 142, 158, 167, 200, 210, 218, 236, 253, 260, 276, 283, 289, 310, 394, 511, 546], "highest_polar_longitudinal_frequency_cm-1": 560}, "structure": {"cell": {"a": 10.358, "c": 5.851}, "sites": [["La", "6c", 0.1233, 0.3568, 0], ["Cu", "2a", 0, 0, 0.0223], ["Si", "2b", "1/3", "2/3", 0.4138], ["S", "2b", "1/3", "2/3", 0.7732], ["S", "6c", 0.0843, 0.2466, 0.5135], ["S", "6c", 0.1161, 0.5899, 0.2752]], "relaxed_in": "r²SCAN", "starting_structure": "a calculated one from the Materials Project"}, "ground_state": {"method": "r²SCAN", "program": "dft", "energy_above_hull_meV_per_atom": 0, "magnetic_order": "none"}, "notes_on_the_results": {"notes": ["The k-mesh may be coarse for the vibrations. It wasn't refined further, since a small error in their forces would change the static permittivity by under 4%.", "Of the 8.18 that the ions add to the mean permittivity, 2.55 comes from the vibration at 138 cm⁻¹ (kinetic energy 43% S, 42% La and 10% Si), 1.54 from that at 251 cm⁻¹ (83% S) and 1.51 from that at 174 cm⁻¹ (63% S and 29% La). The lowest vibration that adds 0.1 or more is at 54 cm⁻¹ (82% La and 14% S), and adds 0.35. The polar vibrations' mean frequency, weighted by what each adds and taken over inverse squares, is 131 cm⁻¹.", "The lowest optical vibration's kinetic energy is 82% La and 14% S, and the highest one's 63% Si and 36% S."], "on_the_method": {"known_error": "In our tests against measurements, in r²SCAN, electronic permittivities over 5, in transition metals' compounds, were typically 16% too high (12 crystals), and static ones under 20 in those compounds were 13% off (10, mostly measured at room temperature)."}}, "run_times": {"this_property": ["r²SCAN DFPT Γ-point phonons, permittivity and Born charges with their ground state (24 atoms, 45 k-points, further k-points of its own for the field's response): 2.7 min on 16 vCPUs (AMD EPYC)."]}}